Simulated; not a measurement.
{"material": "amorphous Hf₅₉Al₄₁ oxynitride with 46% N", "nominal_atomic_percent": {"Al": 16.67, "Hf": 23.99, "N": 27.3, "O": 32.04}, "how_its_cells_were_made": "The learned potential PET-MAD-S 1.6 cooled 6 melts of about 98 atoms (starting temperature 4300 to 4500 K) at 95 to 99 K/ps, with its pressure corrected to DFT's, to 45% of their starting temperature, and then to 300 K in a few ps. VASP, in r²SCAN+rVV10 without spin, then relaxed each glass's atoms and volume at 0 K. Springs kept the hot anions from pairing. So fast a quench leaves more disorder than a real glass has, and the composition may really crystallise or unmix.", "cells": 6, "density": {"method": "The volume that VASP's r²SCAN+rVV10 gave after the learned potential's quench.", "known_error": "It was 4% from the measured density (root mean square) in 45 oxide glasses and dense films.", "g_per_cm3": 7.64}, "thermal_conductivity": {"method": "Calculated by the harmonic theory of Allen and Feldman, in r²SCAN+rVV10 without spin, by our plane-wave PAW DFT code. That relaxed each cell's atoms again at its volume, to 0.003 eV/Å, and found its force constants by perturbation theory, at 500 eV and Γ. They were interpolated to 4×4×4 wavevectors, with the long-ranged forces of the Born charges. A mode's diffusivity sums its couplings to the others by the heat flux, and we gave that sum's delta function a Gaussian's standard deviation of 1.3 to 1.4 meV, which is four spacings of the lower half of the modes. The modes have Bose–Einstein statistics, and the structure is frozen at every temperature. Anharmonicity, the long free paths of sound waves, any electrons' heat and a film's interfaces are left out.", "known_error": "It usually reads low, and it failed its check on films. For about 55 bulk oxide glasses at room temperature, it gave a median 0.8 of the measured value, and 0.65 to 1.1 for eight in ten. About a quarter of those were measured as diffusivities, which we multiplied by our own heat capacities. For 19 oxide and nitride films the median was 0.8 too, but that range was 0.5 to 1.6, and it predicted the changes between one laboratory's films no better than assuming none. In–Zn and In–Ga–Zn oxides read 0.45 to 0.75, and no oxide of Hf or Zr could be checked. Other temperatures are nearly unchecked, and the cold values can be much lower still, as Si₃N₄'s was at 100 K.", "numerical_tests": "In tests on three to fourteen oxide cells each, other k-points, a higher cutoff or HSE06 moved the value at 300 K by under 2%. Twice the atoms moved Al₂O₃'s by 2%, and SiO₂'s by −1 ± 8%. VASP's force constants, with our own sum, agreed within 3% in two cells.", "at_300_k_w_per_m_k": 0.759, "its_standard_error_over_the_cells": 0.01, "by_cell_at_300_k_w_per_m_k": {"1": 0.774, "2": 0.756, "3": 0.758, "4": 0.788, "5": 0.769, "6": 0.707}, "thermal_diffusivity_at_300_k_mm2_per_s": 0.315, "by_temperature_w_per_m_k": {"100 K": 0.333, "150 K": 0.476, "200 K": 0.596, "250 K": 0.689, "300 K": 0.759, "400 K": 0.851, "500 K": 0.904, "600 K": 0.936}}, "minimum_thermal_conductivity": {"method": "Cahill and Pohl's formula, for comparison, with the speeds of sound from Voigt's averages of VASP's r²SCAN+rVV10 elastic constants. For those a learned potential proposed how the ions follow a strain.", "known_error": "For about 75 oxides and nitrides, the value at 300 K was a median 1.0 times the measured one, and 0.7 to 1.6 for eight in ten. Such cells' Young's moduli average about a fifth under the measured ones, so the speeds are probably a tenth low.", "longitudinal_and_transverse_speeds_km_per_s": [5.39, 2.87], "at_300_k_w_per_m_k": 1.0, "at_high_temperature_w_per_m_k": 1.2}, "thermodynamics": {"method": "Our harmonic sums over the same r²SCAN+rVV10 modes of our DFT code, at constant volume.", "known_error": "They weren't checked against measurements. They leave out anharmonicity, expansion, the glass transition and the configurational entropy.", "heat_capacity_j_per_g_k": {"100 K": 0.121, "150 K": 0.185, "200 K": 0.239, "250 K": 0.282, "300 K": 0.315, "400 K": 0.359, "500 K": 0.385, "600 K": 0.401}, "vibrational_entropy_at_300_k_j_per_k_and_mole_of_atoms": 17.7, "zero_point_energy_mev_per_atom": 77.0}, "vibrations": {"method": "Our sums over the same harmonic r²SCAN+rVV10 modes and Allen–Feldman diffusivities of our DFT code, with the cells pooled. A participation ratio is 1 where all atoms share a mode's energy equally.", "known_error": "They weren't checked against measurements. In four cells of various glasses, VASP's wavenumbers agreed within about 5 cm⁻¹ (root mean square). So small a cell describes the lowest band poorly, and overstates a localised mode's participation ratio.", "columns": ["per cent of the modes", "their mean diffusivity in mm²/s", "per cent of the conductivity at 300 K", "their mean participation ratio at Γ", "per cent of the infrared intensity at Γ, by the Born charges of every cell"], "by_wavenumber_per_cm": {"0 to 50": [1.2, 1.015, 5.2, 0.13, 0.1], "50 to 100": [6.9, 0.447, 13.6, 0.18, 0.7], "100 to 150": [9.2, 0.324, 13.0, 0.2, 1.2], "150 to 200": [7.3, 0.272, 8.4, 0.27, 2.2], "200 to 250": [6.6, 0.262, 7.1, 0.34, 4.5], "250 to 300": [6.2, 0.282, 6.8, 0.34, 6.0], "300 to 350": [6.1, 0.291, 6.6, 0.35, 6.6], "350 to 400": [6.5, 0.305, 6.9, 0.36, 9.2], "400 to 450": [6.6, 0.318, 6.7, 0.35, 9.5], "450 to 500": [6.6, 0.319, 6.2, 0.34, 9.6], "500 to 550": [6.3, 0.283, 4.8, 0.32, 10.5], "550 to 600": [5.9, 0.271, 3.9, 0.31, 10.9], "600 to 650": [5.1, 0.276, 3.1, 0.28, 8.9], "650 to 700": [4.6, 0.268, 2.4, 0.27, 5.3], "700 to 750": [4.3, 0.275, 2.1, 0.25, 4.6], "750 to 800": [3.9, 0.243, 1.5, 0.21, 4.4], "800 to 850": [3.7, 0.225, 1.2, 0.16, 2.7], "850 to 900": [1.9, 0.195, 0.5, 0.12, 1.9], "900 to 950": [0.9, 0.07, 0.1, 0.04, 0.9], "950 to 1000": [0.2, 0.027, 0.0, 0.02, 0.3]}}, "dielectric_response": {"method": "Perturbation theory in r²SCAN+rVV10 by our DFT code, on a shifted 2×2×2 mesh, with the ions' part from the harmonic modes at Γ. One soft mode can dominate that part in a cell, so these are medians over every cell.", "known_error": "These weren't themselves checked against measurements. In 356 oxide cells both constants were a median 2% above those of a method in VASP, whose static constant erred by about 25% against measured oxides. That one was 1.6 to 1.8 times too high for five of nine films with much La or Zr, and only 0.4 to 0.6 of the four highest measured constants, those of Nb₂O₅, SrTa₂O₆, LaLuO₃ and a bismuth borate.", "electronic_dielectric_constant": 4.94, "static_dielectric_constant": 19.4, "mean_born_charges_e": {"Al": 2.86, "Hf": 4.68, "N": -2.97, "O": -2.45}}, "run_times": ["r²SCAN+rVV10 relaxation, perturbation theory with a field and Allen–Feldman sums in our DFT code, 6 runs (96 to 101 atoms): 593 to 723 s each on 16 vCPUs (AMD EPYC)."]}